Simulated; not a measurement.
{"formula": "NaH2AsO4·H2O", "space_group": "P2_1/m", "property": "band gap under pressure", "method": {"name": "r²SCAN+rVV10, from cells of slightly less and more volume with the shape and atoms relaxed, at 0 K", "program": "dft", "known_error": "In our tests of r²SCAN on nine mostly stiff crystals without moments, the gap's dE/d ln V was on average 1.0 eV from the measured one and its dE/dP 7 meV per GPa, though a soft crystal's error per GPa can be many times that."}, "notes": ["Its molecules, chains or layers are only weakly bound to one another, so the modulus, and any slope per GPa, is rough.", "The remaining notes are on the crystal's structure and ground state.", "The gap in r²SCAN+rVV10 is typically 20 to 30% too narrow, by our tests."], "values": {"gap_slope_with_pressure_meV_per_GPa": 65.9, "gap_slope_with_log_volume_eV": -2.31, "least_direct_gap_slope_with_log_volume_eV": -2.81, "hydrostatic_bulk_modulus_GPa": 35.1}, "structure": {"cell": {"a": 5.353, "b": 7.06, "c": 5.844, "beta": 92.54}, "sites": [["Na", "2a", 0, 0, 0], ["H", "2e", 0.3256, 0.25, 0.7946], ["H", "2e", 0.4542, 0.25, 0.0387], ["H", "4f", 0.2526, 0.059, 0.415], ["As", "2e", 0.6882, 0.25, 0.4775], ["O", "2e", 0.2905, 0.25, 0.9581], ["O", "2e", 0.3746, 0.25, 0.5013], ["O", "2e", 0.7728, 0.25, 0.2097], ["O", "4f", 0.1926, 0.5682, 0.3542]], "relaxed_in": "r²SCAN+rVV10", "starting_structure": "a measured one, of the deuterated compound, from the Crystallography Open Database"}, "ground_state": {"method": "r²SCAN+rVV10", "program": "dft", "energy_above_hull_meV_per_atom": 0, "band_gap_eV": 4.79, "magnetic_order": "none"}, "notes_on_the_results": {"notes": ["With 2% less and more volume (steps of 0.02 in ln V), and the shape and atoms relaxed, the pressure changes by +0.75 and −0.66 GPa, which is a bulk modulus of 35.1 GPa. Each 1% of volume changes a by 0.68%, b by 0.18% and c by 0.15%, and the angles too.", "The r²SCAN+rVV10 gap changes by +46 meV when squeezed and by −46 meV when stretched, so dE/d ln V is −2.31 eV and dE/dP is 65.9 meV per GPa.", "The least direct gap changes by +57 meV when squeezed and by −56 meV when stretched, so its dE/d ln V is −2.81 eV and its dE/dP is 80.1 meV per GPa.", "The remaining notes are on the crystal's structure and ground state.", "Its volume ends 6% smaller than in the measured structure from which it began. The calculation leaves out thermal and zero-point expansion."]}, "run_times": {"this_property": ["r²SCAN+rVV10 relaxation in a fixed cell, 7 runs (22 atoms, 180 k-points): from 12 s (1 step) to 28 s (6 steps) on 16 vCPUs, summing to 2.4 min.", "r²SCAN+rVV10 single point with band energies, 3 runs (22 atoms, 48 k-points, bands at 70 k-points): 7 to 9 s each on 16 vCPUs (AMD EPYC), summing to 23 s.", "Together these used 44 vCPU-minutes."]}}